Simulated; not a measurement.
{"formula": "Pd4ZnAl3", "space_group": "R-3m", "property": "plasma frequency and Fermi velocity", "method": {"name": "r²SCAN", "program": "The DFT code and BoltzTraP2 26.3.1", "known_error": "In our tests on 28 metals, its plasma frequencies missed the measured ones by 13% in the median and were mostly too high, most of all in the magnets Fe and FeSn, at 1.7 and 2.6 times the measured."}, "notes": ["BoltzTraP2 interpolated the bands from 11473 irreducible k-points. The sums over the Fermi surface are at 300 K, without spin–orbit coupling. The plasma frequency is Drude's, unscreened. All electrons are taken to have one mean free path λ, which isn't calculated. Correlations that make electrons heavier are left out."], "values": {"plasma_frequency_eV": 7.58, "rms_fermi_velocity_1e5_m_per_s": 9.89, "resistivity_times_mean_free_path_1e-16_ohm_m2": 8.86, "lowest_plasma_frequency_eV": 7.04, "highest_plasma_frequency_eV": 7.83, "resistivity_times_mean_free_path_along_best_axis_1e-16_ohm_m2": 8.37, "resistivity_times_mean_free_path_along_worst_axis_1e-16_ohm_m2": 10.0}, "structure": {"cell": {"a": 4.308, "c": 21.115}, "sites": [["Pd", "6c", 0, 0, 0.1266], ["Pd", "6c", 0, 0, 0.3766], ["Zn", "3a", 0, 0, 0], ["Al", "3b", 0, 0, 0.5], ["Al", "6c", 0, 0, 0.251]], "relaxed_in": "r²SCAN", "starting_structure": "a calculated one from the Alexandria database"}, "ground_state": {"method": "r²SCAN", "program": "dft", "energy_above_hull_meV_per_atom": 21, "magnetic_order": "none"}, "notes_on_the_results": {"notes": ["The plasma frequency is 7.83 eV in the ab plane and 7.04 along c, with a root mean square of 7.58. On their own k-mesh, these sums have 0.32 states per eV and atom at the Fermi level.", "The resistivity times λ is 8.37 × 10⁻¹⁶ Ω m² in the ab plane and 10.0 along c, with a harmonic mean of 8.86."]}, "run_times": {"this_property": ["r²SCAN single point with band energies (8 atoms, 500 k-points, bands at 98 k-points): 19 s on 4 vCPUs (AMD EPYC).", "r²SCAN single point with band energies, 19 runs (8 atoms, 500 k-points): from 7 s (bands at 213 k-points) to 18 s (bands at 1,434 k-points) on 16 vCPUs (AMD EPYC), summing to 4.1 min.", "BoltzTraP2, band interpolation and Boltzmann transport, 4 runs (8 atoms): from 14 s (5 bands, 512 irreducible k-points) to 22 s (6 bands, 1,248 irreducible k-points) on 4 vCPUs (AMD EPYC), summing to 72 s.", "BoltzTraP2, band interpolation and Boltzmann transport, 2 runs (8 atoms, 6 bands): 55 s (3,818 irreducible k-points) and 9.8 min (11,473 irreducible k-points) on 32 vCPUs (AMD EPYC).", "Together these used 6.9 vCPU-hours."]}}